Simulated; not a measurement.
{"formula": "LiZnNbO4", "space_group": "P4_322", "property": "the electronic and static permittivities, Born charges and optical vibrations at Γ", "method": {"name": "the dielectric response, starting from the crystal as relaxed in revPBE+D3", "program": "our DFT code", "run_in": "revPBE+D3", "as_run": ["Our DFT code calculated the response to a field and the vibrations at Γ by perturbation theory in revPBE+D3, for the relaxed crystal. The k-mesh may be coarse for the vibrations. It wasn't refined further, since a small error in their forces would change the static permittivity by under 4%."], "by_quantity": ["birefringence: revPBE+D3, of the electrons alone, at long wavelengths; in size", "refractive index: revPBE+D3, of the electrons alone, at long wavelengths"], "in_general": "Perturbation theory gives the electronic permittivity and, except in most magnets, the Born charges. Where it can't take the ground state's functional, another stands in. Harmonic vibrations give the ions' part. Against measurements, r²SCAN's electronic permittivity was typically 5% off (HSE06's 2%), at worst 31% high or 66% low, and the top frequency 3%. Across 120 crystals, r²SCAN's static permittivity was typically 4% off below 20, and 21% above. Our DFT code gives the electrons' response and force constants. A repeat uses VASP. Our own scripts take slopes where runs give only forces or Berry phases, impose symmetry and sum rules, find the modes, and apply Gonze and Lee's formulas."}, "notes": ["Our DFT code calculated the response to a field and the vibrations at Γ by perturbation theory in revPBE+D3, for the relaxed crystal. The k-mesh may be coarse for the vibrations. It wasn't refined further, since a small error in their forces would change the static permittivity by under 4%."], "structure": {"cell": {"a": 6.081, "c": 8.356}, "sites": [["Li", "4a", 0, 0.2179, 0], ["Zn", "4c", 0.2584, 0.2584, 0.625], ["Nb", "4b", 0.5, 0.2121, 0], ["O", "8d", 0.0168, 0.2613, 0.2517], ["O", "8d", 0.2642, 0.4806, 0.0152]], "relaxed_in": "revPBE+D3", "starting_structure": "a measured one from the Crystallography Open Database"}, "values": {"electronic_permittivity": 4.52, "static_permittivity": 17.1, "refractive_index": 2.125, "birefringence": 0.054, "lowest_optical_vibration_at_Γ_in_cm⁻¹": 83, "highest_vibration_at_Γ_without_the_longitudinal_shift_in_cm⁻¹": 793, "highest_vibration_at_Γ_with_the_longitudinal_shift_in_cm⁻¹": 817}, "notes_on_the_results": {"notes": ["Electronic permittivity ε∞, with the ions held: 4.44 in the plane of a and b and 4.67 along c, with a mean of 4.52. Well below the gap and above the vibrations, the mean gives a refractive index of 2.125, and the birefringence is 0.054, with the higher index for a field along c.", "Born charges in e, as means over directions: Li +1.08 (principal values +0.81, +0.89 and +1.54), Zn +2.48 (principal values +2.20, +2.47 and +2.76), Nb +5.60 (principal values +4.80, +5.45 and +6.54), O1 −2.15 (principal values −3.65, −1.56 and −1.25), O2 −2.42 (principal values −3.55, −2.49 and −1.23).", "Static permittivity, with the ions free and the cell held: 15.0 in the plane of a and b and 21.1 along c, with a mean of 17.1. Of the 12.5 that the ions add to the mean, 1.46 comes from the vibration at 189 cm⁻¹ (kinetic energy 66% O and 31% Zn), 1.44 from that at 323 cm⁻¹ (57% O, 18% Zn, 14% Nb and 11% Li) and 1.26 from that at 226 cm⁻¹ (46% O, 25% Zn and 22% Nb). The lowest vibration that adds 0.1 or more is at 88 cm⁻¹ (64% Nb, 18% O and 10% Zn), and adds 0.14. The polar vibrations' mean frequency, weighted by what each adds and taken over inverse squares, is 215 cm⁻¹.", "Optical vibrations at Γ, without the longitudinal shift, run from 83 to 793 cm⁻¹, and number 81. The lowest one's kinetic energy is 62% Nb, 27% Zn and 10% O, and the highest one's 95% O. With the field that a long polar wave brings, the highest frequency in any direction is 817 cm⁻¹, and that vibration's kinetic energy is 87% O."]}, "run_times": {"this_calculation": ["Our DFT code, revPBE+D3 DFPT Γ-point phonons, permittivity and Born charges with their ground state (28 atoms, 36 k-points, further k-points of its own for the field's response): 43 s on 16 vCPUs (AMD EPYC)."]}}